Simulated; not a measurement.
{"formula": "Rb2GeTe3O12", "space_group": "R-3m", "property": "spin–orbit splittings at the band edges", "method": {"name": "r²SCAN with spin–orbit coupling", "program": "dft", "known_error": "In our tests on 11 semiconductors with no atom heavier than tellurium, r²SCAN's split-off energies were typically 5% under the measured ones (in Carrier and Wei, arXiv:cond-mat/0403409), while its gaps are usually too narrow, and its spin splittings have had only one test against measurement (Sakano et al., arXiv:1205.3005)."}, "notes": ["The bands, and so the gap, were made self-consistent with spin–orbit coupling, with no atom moved.", "The crystal has an inversion, which with time reversal keeps every level twofold, so no band's spins are split.", "Coordinates of k are in the reciprocal axes of the conventional cell.", "The remaining notes are on the crystal's structure and ground state.", "The gap in r²SCAN is typically 20 to 30% too narrow, by our tests."], "structure": {"cell": {"a": 7.159, "c": 16.911}, "sites": [["Rb", "6c", 0, 0, 0.369], ["Ge", "3a", 0, 0, 0], ["Te", "9d", 0.5, 0, 0.5], ["O", "18h", 0.1283, 0.8717, 0.9405], ["O", "18h", 0.1313, 0.8687, 0.1947]], "relaxed_in": "r²SCAN", "starting_structure": "a guess, made by putting other elements into another crystal's structure, and relaxing or resizing it with learned potentials"}, "values": {"r²SCAN_gap_without_the_coupling_eV": 1.54, "r²SCAN_gap_with_the_coupling_eV": 1.55, "valence_top_at": "near k = (0.28, 0, 1.36)", "conduction_bottom_at": "Γ", "valence_spin_splitting_meV": 0, "valence_spin_splitting_coefficient_α_eV_Å": 0, "conduction_spin_splitting_meV": 0, "conduction_spin_splitting_coefficient_α_eV_Å": 0}, "ground_state": {"method": "r²SCAN", "program": "dft", "energy_above_hull_meV_per_atom": 0, "magnetic_order": "none"}, "notes_on_the_results": {"notes": ["Without the coupling, neither edge is a threefold level that lies clear of the other bands, so no split-off energy is given."]}, "run_times": {"this_property": ["r²SCAN+SOC single point with band energies (18 atoms, 50 k-points, with a search for the band edges over many further k-points): 18 s on 16 vCPUs (Intel Xeon)."]}}